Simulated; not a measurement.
{"formula": "NiSi3P4", "space_group": "I-42m", "property": "dielectric response", "method": {"name": "r²SCAN perturbation theory, at 0 K", "program": "dft"}, "notes": ["In our tests on crystals that have gaps under 1.5 eV and no Pb or Bi, the electronic permittivity was up to 40% off.", "The indices and the reflectance, at normal incidence, hold well below the gap and above the vibrations, and the polarisability is by Clausius and Mossotti's relation. A single permittivity is a mean over directions, and the single index and the reflectance follow from the mean electronic permittivity. The principal indices are listed lowest first, and the birefringence is their spread.", "Tensors have x along a and y in the plane of a and b, and a Born tensor is that of the atom at its site's listed position, with a row for each direction of the field. An element's sites are numbered in the structure's order.", "The listed frequencies are harmonic, at Γ and transverse, with each degenerate set given once. Stability away from Γ wasn't calculated.", "The static permittivity is for a cell that keeps its shape, so it leaves out any part from a piezoelectric strain."], "caution": "Some of these results are doubtful; see the notes after them.", "structure": {"cell": {"a": 5.17, "c": 10.368}, "sites": [["Ni", "2a", 0, 0, 0], ["Si", "2b", 0, 0, 0.5], ["Si", "4d", 0, 0.5, 0.25], ["P", "8i", 0.2412, 0.2412, 0.1186]], "relaxed_in": "r²SCAN", "starting_structure": "a measured one from the Crystallography Open Database"}, "values": {"static_permittivity": 18.7, "electronic_permittivity": 16.0, "ionic_permittivity": 2.72, "refractive_index": 4.0, "principal_refractive_indices": [3.962, 3.962, 4.082], "birefringence": 0.121, "reflectance_below_the_gap": 0.36, "electronic_polarisability_Å3_per_formula_unit": 27.6, "static_permittivity_tensor": [[18.5, 0, 0], [0, 18.5, 0], [0, 0, 19.2]], "electronic_permittivity_tensor": [[15.7, 0, 0], [0, 15.7, 0], [0, 0, 16.7]], "born_charges_e": [{"site": "Ni", "mean": -3.11, "tensor": [[-3.05, 0, 0], [0, -3.05, 0], [0, 0, -3.24]]}, {"site": "Si1", "mean": 2.1, "tensor": [[2.22, 0, 0], [0, 2.22, 0], [0, 0, 1.86]]}, {"site": "Si2", "mean": 2.17, "tensor": [[2.12, 0.28, 0], [-0.28, 2.12, 0], [0, 0, 2.28]]}, {"site": "P", "mean": -0.83, "tensor": [[-0.85, 0.39, 0.82], [0.39, -0.85, 0.82], [0.87, 0.87, -0.8]]}], "infrared_active_frequencies_cm-1": [149, 192, 213, 311, 322, 432, 453, 479, 501, 507], "permittivity_that_each_adds": [0.78, 0.31, 0.0, 0.55, 0.21, 0.0, 0.1, 0.1, 0.45, 0.22], "other_optical_frequencies_cm-1": [208, 345, 374, 402, 464], "highest_polar_longitudinal_frequency_cm-1": 519}, "ground_state": {"method": "r²SCAN", "program": "dft", "energy_above_hull_meV_per_atom": 0, "magnetic_order": "none"}, "notes_on_the_results": {"notes": ["The k-mesh may be coarse for the vibrations. It wasn't refined further, since a small error in their forces would change the static permittivity by under 4%.", "The least direct gap is only 0.63 eV in r²SCAN, whose gaps are usually too narrow, so the electronic permittivity and the figures that follow from it may be too large. In our tests r²SCAN's ε∞ was 7% above measurement in GaAs, but 29% in Cu₂O, whose band edge has d states.", "Of the 2.72 that the ions add to the mean permittivity, 0.78 comes from the vibration at 149 cm⁻¹ (kinetic energy 40% P, 32% Ni and 28% Si), 0.55 from that at 311 cm⁻¹ (38% Si, 34% Ni and 28% P) and 0.45 from that at 501 cm⁻¹ (53% Si and 46% P). The polar vibrations' mean frequency, weighted by what each adds and taken over inverse squares, is 223 cm⁻¹.", "The lowest optical vibration's kinetic energy is 40% P, 32% Ni and 28% Si, and the highest one's 57% Si and 42% P.", "The remaining notes are on the crystal's structure and ground state.", "In r²SCAN, a gap as narrow as this crystal's is often half the real one, or less."], "on_the_method": {"known_error": "In our tests against measurements, in r²SCAN, electronic permittivities over 5, in transition metals' compounds, were typically 16% too high (12 crystals), and static ones under 20 in those compounds were 13% off (10, mostly measured at room temperature)."}}, "run_times": {"this_property": ["r²SCAN DFPT Γ-point phonons, permittivity and Born charges with their ground state (8 atoms, 245 k-points, 1,176-point k-mesh for the density and further k-points of its own for the field's response): 49 s on 16 vCPUs (AMD EPYC)."]}}